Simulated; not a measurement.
{"formula": "ZrCu2Al4", "space_group": "P2_1/m", "property": "optical response and colour of a metal", "method": {"name": "r²SCAN", "program": "dft", "known_error": "In our tests on 21 metals, its reflectance near 633 nm missed the measured one by 4 percentage points in the median, but by 19 to 28 in copper, TiN and AuAl₂, and in an earlier test by 38 in VN."}, "notes": ["The spectrum is that of independent particles, without local fields or spin–orbit coupling. The free electrons' damping isn't calculated, but taken as 0.1 eV. The transitions between bands are smeared by 0.1 eV, and their lifetimes, which would smooth peaks and dips, are left out.", "A reflectance is a flat surface's at normal incidence, and the colour is that of its mirror reflection in daylight. They and ε are means over polarisations. The film is free-standing and has that mean ε, and the sunlight is AM1.5G. The sphere is far smaller than the wavelength, and a value for a range is a mean over photon energy. The dip is the lowest clear local minimum from 390 to 750 nm, and its place is only rough.", "r²SCAN puts the filled d bands of Cu too high, so any transitions from them begin too low, in a true metal by some tenths of an eV.", "The lowest plasmon is taken as the first energy at which ε₁ rises through zero with an ε₂ under 2, or under 5 if that zero is sharp. The strongest peak of energy loss can lie far higher. Over 8 eV ε₁ often grazes zero, so the plasmon can be many eV wide, and another zero could have counted. Its energy hasn't been tested against measurement."], "values": {"unscreened_plasma_energy_of_free_electrons_eV": 2.74, "least_unscreened_plasma_energy_over_polarisations_eV": 2.43, "polarisation_of_plasmon_and_onset": "in the direction in which the crystal conducts best", "lowest_plasmon_eV": 16.43, "interband_onset_eV": null, "reflectance_percent": {"450 nm": 58, "550 nm": 55, "633 nm": 54, "650 nm": 54}, "permittivity_at_633_nm": {"ε1": 9.6, "ε2": 26}, "dip_in_reflectance": {"wavelength_nm": 650, "reflectance_percent": 54}, "interband_ε2": {"0.5 eV": 50, "0.75 eV": 42, "1 eV": 36, "1.25 eV": 34, "1.5 eV": 30, "2 eV": 26, "3 eV": 26, "5 eV": 9.3}, "colour_CIELAB": {"L*": 79, "a*": 0, "b*": -2, "C*": 2}, "sunlight_absorbed_by_an_opaque_piece_percent": 43, "daylight_through_a_10_nm_film_percent": 15, "width_of_hyperbolic_range_eV": 0.0, "absorption_of_a_small_sphere_in_water_um2_per_um3": {"400 to 700 nm": 8.8, "700 to 1350 nm": 3.8}, "mean_interband_ε2_from_800_to_2500_nm": 37}, "structure": {"cell": {"a": 6.409, "b": 4.054, "c": 8.764, "beta": 109.63}, "sites": [["Zr", "2e", 0.143, 0.25, 0.2808], ["Cu", "2e", 0.7162, 0.25, 0.9188], ["Cu", "2e", 0.7207, 0.25, 0.4358], ["Al", "2e", 0.1006, 0.25, 0.6173], ["Al", "2e", 0.1156, 0.25, 0.9384], ["Al", "2e", 0.5132, 0.25, 0.6224], ["Al", "2e", 0.5561, 0.25, 0.1397]], "relaxed_in": "r²SCAN", "starting_structure": "a calculated one from the Alexandria database"}, "ground_state": {"method": "r²SCAN", "program": "dft", "energy_above_hull_meV_per_atom": 57, "magnetic_order": "none"}, "notes_on_the_results": {"notes": ["The free electrons' plasma energy is 2.74 eV (3.2 along a, 2.6 along b and 2.4 perpendicular to the ab plane). The plasmon is given for light polarised in the direction in which the crystal conducts best. That polarisation's ε₁ first rises through zero at 0.51 eV, but with an ε₂ of 59 that is too damped to count as a plasmon. The lowest zero that is sharp, or has little loss, is the plasmon at 16.43 eV.", "For light polarised in the direction in which the crystal conducts best, the ε₂ of the transitions between bands is already over 1 at 0.3 eV, the lowest energy that is looked at, so no onset is given. A clear window, in which it stays under 1 just above the plasmon, is looked for only where the plasmon lies under 5 eV.", "At 633 nm, depending on the polarisation, the reflectance runs from 52 to 55%, a contrast of 3 points.", "The absorption of a small sphere of it in water has no strong, clear peak between 0.5 and 5 eV, but rises to 55 μm² per μm³ by 5 eV. The sphere's plasmon needs ε₁ near −3.5 and a small ε₂.", "From 2.77 eV to 3.10 eV, ε₁ is negative for one polarisation and positive for another, and that is the widest of several such stretches. But to count as hyperbolic it has to be larger in size than ε₂ in both, and no such range is 0.05 eV wide. Within that stretch it comes nearest at 2.87 eV, where ε is −1.3 + 26i at 15° from a and 1.3 + 27i along b."]}, "run_times": {"this_property": ["r²SCAN single point with independent-particle optics (14 atoms, 270 k-points, 140 bands, k·p interpolation between the k-points): 49 s on 16 vCPUs (AMD EPYC)."]}}